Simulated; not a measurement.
{"subject": "Diffusion of one W adatom on two layers of pseudomorphic Pt on Ru(0001)", "series": ["Adatoms on two layers of pseudomorphic Pt on Ru(0001), in which the adatom changes", "W adatoms on Ru(0001), with a pseudomorphic cap beneath them, in which the cap changes"], "substrate": "The cell has Pt₃₂Ru₄₈ and one adatom, in 10.79 × 10.79 Å at 60°, and is 24.0 Å high. It was cut from the hcp crystal (a = 2.697 Å in r²SCAN+rVV10, and r²SCAN+rVV10's c/a of 1.577), with close-packed rows along x, and its lowest 32 atoms are held. The added element's arrangement is a chosen model, begun on the sites that continue the metal's own stacking, and wasn't compared with others, such as mixed, clustered or misfitted ones. The clean slab was relaxed in each semilocal method, also from one random shake, which found nothing lower by over 0.02 eV. No other reconstruction was tried, whatever the real face does.", "method": {"r²SCAN+rVV10": "Plane-wave PAW in the DFT code, with a cutoff of 570 eV (the middle of a smooth one), 3 × 3 k-points centred on Γ, Gaussian smearing of 0.15 eV extrapolated to zero, and a dipole correction. Spin is collinear, with a free moment. Each site and saddle is converged to 0.03 eV/Å on DFT's own forces, and each saddle's DFT curvature along its path is negative or nearly zero, unless a doubt says otherwise. Forces had an SCF tolerance of 1e-6 eV an atom, which is looser than the default. Each energy had the default, and the program's search for lower electronic states.", "PBEsol": "Converged in the same way at its own lattice constant (-0.2%), with a cutoff of 420 eV. Its points began at r²SCAN+rVV10's, and it had no search of its own for other sites or paths.", "RPBE": "Converged in the same way at its own lattice constant (+1.4%), with a cutoff of 420 eV. Its points began at r²SCAN+rVV10's, and it had no search of its own for other sites or paths.", "search": "The learned potential PET-MAD-S v1.6.0 and then PET-OMAD-S v1.0.0, corrected to this case's 28 r²SCAN+rVV10 points, proposed the structures. From 6 unlike places it found 3 sites and traced 4 paths between sites, and 6 exchanges with one surface atom, of which DFT followed the lowest if it came within about 0.6 eV of the hops. Every energy here is DFT's, but which sites a saddle joins, and the stability of each point in other directions, rest on that corrected potential. An exchange that DFT didn't follow can still end far below the adatom's lowest site.", "left_out": "The energies have no zero-point or thermal part, and no spin–orbit coupling. The cell is neutral, and the surface has no defects but those named."}, "known_errors": ["No measurement on a strained, capped, alloyed or partly covered metal was compared. Against 87 measured barriers on flat faces, mostly of metals, r²SCAN+rVV10's median error is 26% (0.08 eV), more often too high than too low, which misses our mark of 20%. Between cases that share an adatom or a substrate and differ by over 0.1 eV, it has the right order in 169 of 186 pairs, with a mean error of 47% of the mean difference. The measurements have errors too, and those of different laboratories sometimes differ severalfold. On the 67 that all three have, the median errors are 25% in r²SCAN+rVV10, 26% in PBEsol and 19% in RPBE.", "Against 26 measured adsorption energies of metal atoms, nearly all on metals, r²SCAN+rVV10's median error is 26% (0.53 eV; always guessing the measured median gives 15%), and it binds too strongly in 21. That misses our mark of 10%.", "A harder search from other starts, begun on another potential, was made for 24 random cases of this sort. It changed none of 31 barriers by over 0.03 eV, and 2 more had a value in only one of the searches. Rearranged structures are only met by chance, and it met one over 0.1 eV below the usual search's lowest in 1 of those cases. In one its lowest site was 1.6 eV (20%) higher.", "In 15 random cases on flat metals, two more layers with a finer k-mesh and more vacuum changed barriers by a mean of 0.01 eV (2% of their mean size) and at most 0.03 eV, and adsorption energies by a mean of 0.04 eV (1% or less of their mean size) and at most 0.14 eV. In 1 case the larger cell gave no barrier. In one more the two cells' lowest sites were unlike structures, 2.8 eV apart.", "In 11 random cases on flat metals, a wider cell changed barriers by a mean of 0.01 eV (3% of their mean size) and at most 0.07 eV, and adsorption energies by a mean of 0.04 eV (1% of their mean size) and at most 0.11 eV. In one more the two cells' lowest sites were unlike structures, 1.1 eV apart."], "meanings": "An adsorption energy is from the clean slab and the free atom, and is negative where the atom binds. A barrier for hopping is the highest saddle on the lowest route that was found from the adatom's lowest site to a copy of it, less that site's energy. A structure counts as rearranged, and not as a site, if an atom of the slab has left its place, or if the adatom lies over 2 Å below where it would touch the slab from above (by covalent radii).", "doubts": ["Some of these results are doubtful; see the notes after them."], "energies_eV": {"barrier for hopping, in the easiest direction": {"r²SCAN+rVV10": 0.159, "PBEsol": 0.156, "RPBE": 0.138}, "adsorption energy": {"r²SCAN+rVV10": -5.674, "PBEsol": -6.46, "RPBE": -5.239}}, "not_found": ["The adsorption energy in the rearranged structure isn't given in r²SCAN+rVV10, as a structure that it uses has a whole endless row of the surface slid along, which only so small a cell allows."], "agreement_between_methods": ["The barrier for hopping spans 0.021 eV among these 3 methods, or 14% of their mean size.", "The adsorption energy spans 1.221 eV among these 3 methods, or 21% of their mean size.", "They agree on the sign of each energy that more than one of them gives."], "rates_per_second": {"about": "At 25, 100, 250 and 400 °C, for crossing one copy of that saddle from the site that its barrier counts from, by transition-state theory with no tunnelling or recrossing. The prefactors haven't been checked against measurements, and an error of 0.1 eV in a barrier changes a rate 49-fold at 25 °C and 5.6-fold at 400 °C.", "hopping, in the easiest direction": {"prefactor": "6.2e12, 7.8e12, 1.1e13, 1.4e13 (assumed to be kT/h, so these rates may be tenfold off or more)", "note": "The barrier is under 3 kT from 400 °C in r²SCAN+rVV10, PBEsol and RPBE. The motion is then no longer by separate hops, and the rate is only a scale.", "r²SCAN+rVV10": "1.3e10, 5.5e10, 3.2e11, 9.0e11", "PBEsol": "1.4e10, 6.1e10, 3.4e11, 9.5e11", "RPBE": "2.9e10, 1.1e11, 5.1e11, 1.3e12", "fastest_over_slowest": "2.3, 1.9, 1.6, 1.4"}}, "routes_in_r²SCAN+rVV10": {"barrier for hopping, in the easiest direction": "Routes of this height span the whole plane. On the corrected potential one of them has 4 moves, of 0.7, 0.8, 0.8 and 0.7 Å, and advances by (-2.7, 0.0) Å."}, "sites_and_saddles_in_r²SCAN+rVV10": {"lowest site": {"place": "an fcc hollow (above no atom of the second layer)", "nearest_neighbours_A": "3 Pt at 2.32", "height_over_the_clean_slab's_outermost_atom_A": 1.75, "most_displaced_atom_of_the_slab": "Pt, by 0.23 Å", "adatom's_Bader_charge_e": 1.07, "adatom's_Hirshfeld_moment_muB": 0.0, "change_in_the_work_function_eV": -1.17, "atoms_around_the_adatom_A": "W 0.00 0.00 0.00; Pt 1.48 -0.85 -1.58; Pt 0.00 1.71 -1.58; Pt -1.48 -0.85 -1.58; Pt 2.72 1.57 -1.72; Pt 0.00 -3.14 -1.72; Pt -2.72 1.57 -1.72"}, "saddle of the hop": {"energy_over_the_lowest_site_eV": 0.159, "place": "0.3 Å from an hcp hollow (above an atom of the second layer)", "nearest_neighbours_A": "2 Pt at 2.32, 1 Pt at 2.39", "height_over_the_clean_slab's_outermost_atom_A": 1.7, "most_displaced_atom_of_the_slab": "Pt, by 0.33 Å", "adatom's_Bader_charge_e": 1.07, "adatom's_Hirshfeld_moment_muB": 0.51, "cell's_moment_muB": 0.45, "change_in_the_work_function_eV": -0.96, "adatom's_rough_share_of_the_motion_along_the_path": 0.46, "atoms_around_the_adatom_A": "W 0.00 0.00 0.00; Pt -1.16 1.08 -1.69; Pt 0.36 -1.55 -1.69; Pt 1.70 0.98 -1.38; Pt -2.36 -1.36 -1.47; Pt 0.32 3.35 -1.67; Pt 3.06 -1.40 -1.67; Pt 0.28 0.16 -4.06"}, "other site 1": {"energy_over_the_lowest_site_eV": 0.075, "place": "a bridge", "nearest_neighbours_A": "2 Pt at 2.33, 1 Pt at 2.56, 1 Pt at 2.59", "height_over_the_clean_slab's_outermost_atom_A": 1.7, "most_displaced_atom_of_the_slab": "Pt, by 0.46 Å", "adatom's_Bader_charge_e": 1.09, "adatom's_Hirshfeld_moment_muB": 0.58, "cell's_moment_muB": 0.42, "change_in_the_work_function_eV": -0.91, "atoms_around_the_adatom_A": "W 0.00 0.00 0.00; Pt 0.79 -1.33 -1.75; Pt -0.76 1.35 -1.75; Pt -1.93 -1.11 -1.26; Pt 1.96 1.13 -1.26; Pt -0.67 -3.56 -1.68; Pt -3.41 1.20 -1.68; Pt 3.44 -1.18 -1.68; Pt 0.70 3.57 -1.68; Pt 0.73 0.42 -4.07"}, "other site 2": {"energy_over_the_lowest_site_eV": 0.115, "place": "an hcp hollow (above an atom of the second layer)", "nearest_neighbours_A": "3 Pt at 2.33", "height_over_the_clean_slab's_outermost_atom_A": 1.73, "most_displaced_atom_of_the_slab": "Pt, by 0.19 Å", "adatom's_Bader_charge_e": 1.06, "adatom's_Hirshfeld_moment_muB": 0.49, "cell's_moment_muB": 0.47, "change_in_the_work_function_eV": -1.02, "atoms_around_the_adatom_A": "W 0.00 0.00 0.00; Pt 1.47 0.85 -1.60; Pt 0.00 -1.70 -1.60; Pt -1.47 0.85 -1.60; Pt 2.73 -1.58 -1.68; Pt 0.00 3.15 -1.68; Pt -2.73 -1.58 -1.68; Pt 0.00 0.00 -4.07"}, "rearranged structure": {"nearest_neighbours_A": "2 Pt at 2.34, 1 Pt at 2.57, 1 Pt at 2.58", "height_over_the_clean_slab's_outermost_atom_A": 1.69, "most_displaced_atom_of_the_slab": "Pt, by 1.73 Å, with its neighbours 1 W at 2.57, 2 Pt at 2.76, 2 Pt at 2.77, 2 Pt at 2.78 Å", "adatom's_Bader_charge_e": 1.08, "adatom's_Hirshfeld_moment_muB": 0.65, "cell's_moment_muB": 0.61, "change_in_the_work_function_eV": -0.91, "atoms_around_the_adatom_A": "W 0.00 0.00 0.00; Pt -0.79 -1.33 -1.75; Pt 0.75 1.35 -1.75; Pt 1.93 -1.12 -1.27; Pt -1.95 1.13 -1.26; Pt 3.41 1.19 -1.69; Pt 0.67 -3.55 -1.69; Pt -3.44 -1.18 -1.69; Pt -0.69 3.57 -1.69; Pt 0.69 -0.40 -4.06"}}, "clean_surface": {"work_function_eV": {"r²SCAN+rVV10": 5.85, "PBEsol": 5.85, "RPBE": 5.57}, "top_layer's_d_band_centre_from_the_Fermi_level_eV": {"r²SCAN+rVV10": {"Pt": -2.4}}}, "free_atom": {"moment_muB": {"r²SCAN+rVV10": 6.0, "PBEsol": 6.0, "RPBE": 6.0}, "note": "Each is that method's lowest state, while the real atom has 4 unpaired electrons (by ASE's table)."}, "notes_on_the_results": {"doubts": ["The search met a structure in which the atom has gone beneath the surface, or displaced or reacted with its atoms, and which is 0.56 eV lower in r²SCAN+rVV10. So any barriers are those of a metastable adatom, and the barrier to that structure, which wasn't calculated, may be lower.", "At the rearranged structure an atom far from the adatom has moved by 1.6 Å, so its energy probably depends on the cell's size."]}, "run_times": ["r²SCAN+rVV10 relaxation of a bulk metal in the DFT code (2 atoms): 12 s on 8 vCPUs (AMD EPYC).", "r²SCAN+rVV10 relaxation of a clean slab (80 atoms): 767 s on 16 vCPUs (AMD EPYC).", "search for sites and paths on the learned potential PET-MAD-S v1.6.0 (81 atoms): 640 s on 8 vCPUs (AMD EPYC).", "r²SCAN+rVV10 single points that steer the search in the DFT code, 6 runs (81 atoms): 23 to 65 s each on one H100.", "search for sites and paths on the learned potential PET-OMAD-S v1.0.0, corrected to the DFT points so far, 3 runs (81 atoms): 322 to 475 s each on 8 vCPUs (AMD EPYC).", "r²SCAN+rVV10 points that settle a minimum, and its search for lower states, in the DFT code, 4 runs (81 atoms): 48 to 80 s each on one H100.", "r²SCAN+rVV10 points that settle a saddle, and its search for lower states, in the DFT code, 2 runs (81 atoms): 69 to 110 s each on one H100.", "r²SCAN+rVV10 single point of a clean slab, with the search for lower states, in the DFT code (80 atoms): 1,127 s on 16 vCPUs (AMD EPYC).", "r²SCAN+rVV10 states of a free atom in the DFT code (1 atoms): 43 s on 8 vCPUs (AMD EPYC).", "PBEsol relaxation of a bulk metal in the DFT code (2 atoms): 8 s on 8 vCPUs (AMD EPYC).", "PBEsol relaxation of a clean slab, 2 runs (80 atoms): 22 to 273 s each on 16 vCPUs (AMD EPYC).", "PBEsol single point of a clean slab, with the search for lower states, in the DFT code (80 atoms): 273 s on 16 vCPUs (AMD EPYC).", "PBEsol states of a free atom in the DFT code (1 atoms): 13 s on 8 vCPUs (AMD EPYC).", "PBEsol points that settle a minimum, and its search for lower states, in the DFT code, 3 runs (81 atoms): 35 to 50 s each on one H100.", "PBEsol points that settle a saddle, and its search for lower states, in the DFT code, 2 runs (81 atoms): 42 to 44 s each on one H100.", "RPBE relaxation of a bulk metal in the DFT code (2 atoms): 8 s on 8 vCPUs (AMD EPYC).", "RPBE relaxation of a clean slab, 2 runs (80 atoms): 22 to 279 s each on 16 vCPUs (AMD EPYC).", "RPBE single point of a clean slab, with the search for lower states, in the DFT code (80 atoms): 388 s on 16 vCPUs (AMD EPYC).", "RPBE states of a free atom in the DFT code (1 atoms): 13 s on 8 vCPUs (AMD EPYC).", "RPBE points that settle a minimum, and its search for lower states, in the DFT code, 3 runs (81 atoms): 36 to 55 s each on one H100.", "RPBE points that settle a saddle, and its search for lower states, in the DFT code, 2 runs (81 atoms): 49 to 50 s each on one H100."]}